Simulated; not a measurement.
{"formula": "BaSrZn4", "space_group": "Immm", "property": "electric field gradients and quadrupole couplings", "method": {"name": "r²SCAN", "program": "dft", "known_error": "In our tests on 74 crystals, 83 quadrupole couplings of various elements lay typically 10% from the measured ones, and within 25% four times in five, though small ones can be far off."}, "notes": ["The gradients are for atoms at rest. Vzz is the tensor's principal value of largest size. A coupling is the size of eQVzz/h, for the isotope's tabulated quadrupole moment Q (Stone, IAEA, INDC(NDS)-0833, 2021)."], "caution": "Some of these results are doubtful; see the notes after them.", "structure": {"cell": {"a": 4.556, "b": 7.831, "c": 8.962}, "sites": [["Ba", "2a", 0, 0, 0], ["Sr", "2c", 0.5, 0.5, 0], ["Zn", "8l", 0, 0.334, 0.2449]], "relaxed_in": "r²SCAN", "starting_structure": "a calculated one from the Alexandria database"}, "values": {"sites": {"Ba": {"Vzz_1e21_V_per_m2": -7.39, "asymmetry": 0.19, "isotope": "137Ba", "quadrupole_coupling_size_MHz": 42.2, "highest_NQR_line_MHz": 21.2}, "Sr": {"Vzz_1e21_V_per_m2": -2.86, "asymmetry": 0.84, "isotope": "87Sr", "quadrupole_coupling_size_MHz": 21.1, "highest_NQR_line_MHz": 3.31}, "Zn": {"Vzz_1e21_V_per_m2": 7.17, "asymmetry": 0.05, "Vzz_axis": "at 81° to its shortest bond (to Zn)", "isotope": "67Zn", "quadrupole_coupling_size_MHz": 21.1, "highest_NQR_line_MHz": 6.34}}}, "ground_state": {"method": "r²SCAN", "program": "dft", "energy_above_hull_meV_per_atom": 18, "magnetic_order": "none"}, "notes_on_the_results": {"notes": ["Among the atoms of Zn, Vzz lies along 2 different directions.", "At Ba and Sr, a coarser mesh of k-points may change the gradient by up to a quarter, or by 0.04 × 10²¹ V/m² where it is small.", "Where the asymmetry is near 1, Vzz's sign and axis say little."]}, "run_times": {"this_property": ["r²SCAN single point with electric field gradients (6 atoms, 2,592 k-points): 16 s on 16 vCPUs (AMD EPYC).", "r²SCAN single point with electric field gradients (6 atoms, 1,152 k-points): 26 s on 4 vCPUs (AMD EPYC).", "Together these used 6.0 vCPU-minutes."]}}